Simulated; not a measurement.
{"formula": "Hf3Si2", "space_group": "P4/mbm", "property": "relaxed structure and ground state", "method": {"name": "r²SCAN-L", "program": "VASP 6.6.1", "in_general": "The crystal is relaxed with density functional theory in VASP, a plane-wave PAW code, using r²SCAN-L, a meta-GGA functional that takes the density's Laplacian in place of the orbitals' kinetic energy, with spin. DFT starts from a learned potential's guess (PET-MAD or PET-OMat) where that lies near the starting structure, and from the starting structure too where the guess goes far. A few collinear magnetic orders are tried wherever a moment survives, and the relaxation keeps the starting symmetry unless such an order lowers it. All this is at 0 K, for perfectly ordered crystals, without zero-point energy, spin–orbit coupling, a Hubbard U or long-range dispersion forces. VASP gives the energies, forces and stresses, and our own optimiser moves the atoms and the cell, with the stress corrected for the finite cutoff. With moments it converges badly in VASP at these settings. In our tests on 16 small magnets a tenth of its runs failed, and only four crystals had a result after four or more hours on 16 CPUs. Four elements that it doesn't take here converged in it to energies that seem too low by over 0.1 eV per atom, and a compound could do the same.", "caveats": ["In our tests this functional took one or more elements, which it isn't run on, to energies that seem too low by over 0.1 eV per atom. A compound could do the same."]}, "structure": {"cell": {"a": 7.002, "c": 3.67}, "sites": [["Hf", "2a", 0, 0, 0], ["Hf", "4h", 0.1731, 0.6731, 0.5], ["Si", "4g", 0.3763, 0.8763, 0]], "relaxed_in": "r²SCAN-L", "starting_structure": "a calculated one from the Materials Project", "before_relaxation": {"space_group": "P4/mbm", "cell": {"a": 6.99, "c": 3.663}, "sites": [["Hf", "2a", 0, 0, 0], ["Hf", "4h", 0.1732, 0.6732, 0.5], ["Si", "4g", 0.3764, 0.8764, 0]]}}, "values": {"volume_Å3_per_atom": 18.0, "density_g_per_cm3": 10.92, "formation_energy_eV_per_atom": -0.737, "band_gap_eV": 0.0, "magnetic_order": "none"}, "notes_on_the_results": {"notes": ["Relaxed Hf₃Si₂: space group P4/mbm, 10 atoms in the primitive cell, 18.00 Å³ per atom, 10.92 g/cm³", "Neighbours: Hf1 has 4 Si at 2.77 Å and 10 Hf (8 at 3.17 and 2 at 3.67 Å). Hf2 has 6 Si (2 at 2.72 and 4 at 2.79 Å) and 11 Hf at 3.17 to 3.67 Å. Si has 1 Si at 2.45 Å and 8 Hf (2 at 2.72, 2 at 2.77 and 4 at 2.79 Å).", "Formation energy: −0.737 eV per atom, from hcp Hf (space group P6_3/mmc) and Si (space group Fd-3m).", "Magnetism: no moments. No lower state came from starting with parallel spins. The first, coarse run had moments, which died in the relaxation.", "Band gap (r²SCAN-L): none, so it is a metal. The density of states at the Fermi level, averaged over about 0.1 eV, is 0.64 per eV per atom."]}, "run_times": {"this_calculation": ["VASP, r²SCAN-L single point, 4 runs (10 atoms): from 3.1 min (160 k-points, light settings) to 77 min (24 k-points, spin-polarised, light settings) on 4 vCPUs (AMD EPYC), summing to 99 min.", "The learned potential PET-OMat, finite-difference Hessian to precondition DFT's relaxation, 3 runs (10 atoms): 11 to 12 s each on 4 vCPUs (AMD EPYC), summing to 34 s.", "VASP, r²SCAN-L relaxation, 3 runs (10 atoms): from 4.6 min (252 k-points, 3 steps) to 24 min (108 k-points, spin-polarised, 4 steps) on 16 vCPUs (AMD EPYC), summing to 49 min.", "VASP, r²SCAN-L single point with band energies (10 atoms, 224 k-points, bands at 74 k-points): 2.9 min on 16 vCPUs (AMD EPYC).", "Together these used 20 vCPU-hours."]}}